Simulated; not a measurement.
{"formula": "Pt3Sb2", "space_group": "Ibam", "property": "plasma frequency and Fermi velocity", "method": {"name": "r²SCAN", "program": "The DFT code and BoltzTraP2 26.3.1", "known_error": "In our tests on 28 metals, its plasma frequencies missed the measured ones by 13% in the median and were mostly too high, most of all in the magnets Fe and FeSn, at 1.7 and 2.6 times the measured."}, "notes": ["BoltzTraP2 interpolated the bands from 1272 irreducible k-points. The sums over the Fermi surface are at 300 K, without spin–orbit coupling. The plasma frequency is Drude's, unscreened. All electrons are taken to have one mean free path λ, which isn't calculated. Correlations that make electrons heavier are left out.", "The remaining notes are on the crystal's structure and ground state.", "A real form can lie above another if it is made at high pressure or temperature. DFT can also misrank two forms, as r²SCAN puts rutile above anatase, and hcp Co above bcc."], "values": {"plasma_frequency_eV": 3.92, "rms_fermi_velocity_1e5_m_per_s": 6.81, "resistivity_times_mean_free_path_1e-16_ohm_m2": 23.6, "lowest_plasma_frequency_eV": 3.66, "highest_plasma_frequency_eV": 4.17, "resistivity_times_mean_free_path_along_best_axis_1e-16_ohm_m2": 21.5, "resistivity_times_mean_free_path_along_worst_axis_1e-16_ohm_m2": 27.4}, "structure": {"cell": {"a": 6.55, "b": 11.009, "c": 5.356}, "sites": [["Pt", "4a", 0, 0, 0.25], ["Pt", "8j", 0.1284, 0.3897, 0], ["Sb", "8j", 0.2399, 0.1542, 0]], "relaxed_in": "r²SCAN", "starting_structure": "a calculated one from the Materials Project"}, "ground_state": {"method": "r²SCAN", "program": "dft", "energy_above_hull_meV_per_atom": 8, "magnetic_order": "none"}, "notes_on_the_results": {"notes": ["The plasma frequency is 4.17 eV along b, 3.92 along c and 3.66 along a, with a root mean square of 3.92.", "The resistivity times λ is 21.5 × 10⁻¹⁶ Ω m² along b, 22.5 along c and 27.4 along a, with a harmonic mean of 23.6.", "The remaining notes are on the crystal's structure and ground state.", "The crystal lies 8 meV per atom above another structure of this formula, one from our own calculations in space group R32."]}, "run_times": {"this_property": ["r²SCAN single point with band energies, 8 runs (10 atoms, 240 k-points): from 9 s (bands at 77 k-points) to 22 s (bands at 636 k-points) on 16 vCPUs (AMD EPYC), summing to 2.3 min.", "BoltzTraP2, band interpolation and Boltzmann transport, 4 runs (10 atoms): from 6 s (4 bands, 77 irreducible k-points) to 16 s (5 bands, 1,272 irreducible k-points) on 4 vCPUs (AMD EPYC), summing to 40 s.", "Together these used 39 vCPU-minutes."]}}